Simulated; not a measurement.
{"material": "amorphous Hf₀.₇Tb₀.₃O₁.₈₅ on GaN", "family": "amorphous insulators on GaN and silicon carbide", "design": {"channel": "GaN", "host": "Hf", "guest": "Tb", "share": 0.3, "nitrogen": 0}, "what": "one periodic stack of amorphous Hf₀.₇Tb₀.₃O₁.₈₅ and GaN(0001), with two interfaces", "formula": "Ga120Hf28Tb12H18N120O83", "method": "Quenched from the melt with the learned potential PET-MAD, and partly relaxed in r²SCAN (our DFT code) with the channel's inner planes held. The barriers use this stack's line-up, HSE06 edges for the channel, and dielectric-dependent PBE0 edges for the vibrating glass. The channel is two mirrored halves, whose backs are capped with hydrogen and face each other across a gap.", "check_against_measurements": {"summary": "Barriers for holes were compared with 18 photoemission values from three groups, mostly of simple oxides on GaN. A change of insulator within one group's values was 0.63 eV off, against 1.03 eV for predicting no change, but among the metal oxides alone it was hardly better than predicting no change. Barriers for electrons failed the same check (1.6 eV off, no better than no change), and oxynitrides, the interface's own dipole and the other properties are unchecked.", "properties": {"barrier for holes": {"bar": "missed, with an error in a change of 0.63 eV, where 0.5 was allowed and predicting no change gives 1.03", "least_change_taken_as_resolved": "0.65 eV"}}, "failed": {"barrier for electrons": "an error in a change of 1.63 eV, against a bar of 0.50 and 1.60 for predicting no change"}}, "known_limit": "Against 12 measured cases on GaN and SiC, ten of this method's conduction edges were within about 0.8 eV, as often high as low. MgO's was about 3 eV too low, and that of an oxide of Al and Ti 1.5 eV too high. So a change in the barrier for electrons between insulators was no better than predicting none. Where our DFT code holds a lanthanide's 4f shell in the core, it uses pslibrary's PAW files with an added f projector. That projector was set by agreement with VASP, so a repeat in VASP isn't wholly independent.", "caveats": ["The learned potential treated Tb as Y. DFT has Tb with its 4f shell in the core, so the edges leave out any 4f levels.", "By our own rule, a cell is partly crystallised if its cations' strongest Bragg peak is over half a perfect crystal's. Glassy ones have 0.15 to 0.4 of it, and some lie between.", "The hybrid's gaps of these glasses can miss those of real films by about 2 eV either way. Silica's is 9.9 eV against a measured 8.9 (Afanas'ev and Stesmans, 2000), and MgO's barriers on GaN are 2.3 eV for holes and 0.1 for electrons, against a measured 1.2 and 2.8 (Supardan and colleagues, 2019)."], "against_photoemission": "This very pair wasn't compared. In the check's HfO₂ on GaN, the barrier for holes is 0.31 eV above the median of 2 series of measurements (whose values span 1.3 eV). This design may miss by another amount.", "quench_ps": 13.8, "partly_crystallised": false, "strongest_bragg_peak_of_the_cations": 0.312, "barriers_ev": {"electrons": 1.771, "holes": 1.128}, "r2scan_gap_at_one_k_point_ev": 2.303, "largest_force_left_ev_angstrom": 0.077, "structure_from_learned_potential": {"lattice_angstrom": [[9.567, 5.524, 0.0], [-9.567, 5.524, 0.0], [0.0, 0.0, 47.318]], "sites_fractional": [["Ga", 0.9986, 0.5, 0.5904], ["Ga", 0.1669, 0.8362, 0.5925], ["Ga", 0.999, 0.9992, 0.5916], ["Ga", 0.1686, 0.3384, 0.5936], ["Ga", 0.3285, 0.6704, 0.5923], ["Ga", 0.3328, 0.1646, 0.592], ["Ga", 0.4989, 0.5016, 0.592], ["Ga", 0.6663, 0.8317, 0.5937], ["Ga", 0.5045, 0.0013, 0.5934], ["Ga", 0.6634, 0.3346, 0.591], ["Ga", 0.8356, 0.6663, 0.5917], ["Ga", 0.8351, 0.1683, 0.5918], ["N", 0.1642, 0.6695, 0.5786], ["N", 0.3364, 0.9991, 0.5794], ["N", 0.1668, 0.1695, 0.5799], ["N", 0.3321, 0.5041, 0.5795], ["N", 0.4996, 0.8314, 0.5797], ["N", 0.496, 0.3339, 0.5787], ["N", 0.6668, 0.6661, 0.5794], ["N", 0.8313, 0.9993, 0.5792], ["N", 0.6684, 0.1687, 0.5791], ["N", 0.8318, 0.4993, 0.5782], ["N", 0.0022, 0.8357, 0.5785], ["N", 0.0025, 0.3348, 0.5787], ["Ga", 0.1667, 0.6675, 0.5376], ["Ga", 0.334, 0.9996, 0.5381], ["Ga", 0.1668, 0.1674, 0.5382], ["Ga", 0.3329, 0.5004, 0.5381], ["Ga", 0.5002, 0.833, 0.5384], ["Ga", 0.4993, 0.3335, 0.5377], ["Ga", 0.6667, 0.6669, 0.5381], ["Ga", 0.8327, 0.9995, 0.538], ["Ga", 0.6668, 0.1666, 0.538], ["Ga", 0.833, 0.5, 0.5374], ["Ga", 0.0006, 0.8336, 0.5376], ["Ga", 0.0007, 0.3333, 0.5377], ["N", 0.0, 0.5, 0.5245], ["N", 0.1667, 0.8333, 0.5245], ["N", 0.0, 0.0, 0.5245], ["N", 0.1667, 0.3333, 0.5245], ["N", 0.3333, 0.6667, 0.5245], ["N", 0.3333, 0.1667, 0.5245], ["N", 0.5, 0.5, 0.5245], ["N", 0.6667, 0.8333, 0.5245], ["N", 0.5, 0.0, 0.5245], ["N", 0.6667, 0.3333, 0.5245], ["N", 0.8333, 0.6667, 0.5245], ["N", 0.8333, 0.1667, 0.5245], ["Ga", 0.0, 0.5, 0.4832], ["Ga", 0.1667, 0.8333, 0.4832], ["Ga", 0.0, 0.0, 0.4832], ["Ga", 0.1667, 0.3333, 0.4832], ["Ga", 0.3333, 0.6667, 0.4832], ["Ga", 0.3333, 0.1667, 0.4832], ["Ga", 0.5, 0.5, 0.4832], ["Ga", 0.6667, 0.8333, 0.4832], ["Ga", 0.5, 0.0, 0.4832], ["Ga", 0.6667, 0.3333, 0.4832], ["Ga", 0.8333, 0.6667, 0.4832], ["Ga", 0.8333, 0.1667, 0.4832], ["N", 0.1667, 0.6667, 0.4697], ["N", 0.3333, 1.0, 0.4697], ["N", 0.1667, 0.1667, 0.4697], ["N", 0.3333, 0.5, 0.4697], ["N", 0.5, 0.8333, 0.4697], ["N", 0.5, 0.3333, 0.4697], ["N", 0.6667, 0.6667, 0.4697], ["N", 0.8333, 1.0, 0.4697], ["N", 0.6667, 0.1667, 0.4697], ["N", 0.8333, 0.5, 0.4697], ["N", 0.0, 0.8333, 0.4697], ["N", 1.0, 0.3333, 0.4697], ["Ga", 0.1667, 0.6667, 0.4283], ["Ga", 0.3333, 1.0, 0.4283], ["Ga", 0.1667, 0.1667, 0.4283], ["Ga", 0.3333, 0.5, 0.4283], ["Ga", 0.5, 0.8333, 0.4283], ["Ga", 0.5, 0.3333, 0.4283], ["Ga", 0.6667, 0.6667, 0.4283], ["Ga", 0.8333, 1.0, 0.4283], ["Ga", 0.6667, 0.1667, 0.4283], ["Ga", 0.8333, 0.5, 0.4283], ["Ga", 0.0, 0.8333, 0.4283], ["Ga", 1.0, 0.3333, 0.4283], ["N", 0.0, 0.5, 0.4148], ["N", 0.1667, 0.8333, 0.4148], ["N", 0.0, 0.0, 0.4148], ["N", 0.1667, 0.3333, 0.4148], ["N", 0.3333, 0.6667, 0.4148], ["N", 0.3333, 0.1667, 0.4148], ["N", 0.5, 0.5, 0.4148], ["N", 0.6667, 0.8333, 0.4148], ["N", 0.5, 0.0, 0.4148], ["N", 0.6667, 0.3333, 0.4148], ["N", 0.8333, 0.6667, 0.4148], ["N", 0.8333, 0.1667, 0.4148], ["Ga", 0.0, 0.5, 0.3734], ["Ga", 0.1667, 0.8333, 0.3734], ["Ga", 0.0, 0.0, 0.3734], ["Ga", 0.1667, 0.3333, 0.3734], ["Ga", 0.3333, 0.6667, 0.3734], ["Ga", 0.3333, 0.1667, 0.3734], ["Ga", 0.5, 0.5, 0.3734], ["Ga", 0.6667, 0.8333, 0.3734], ["Ga", 0.5, 0.0, 0.3734], ["Ga", 0.6667, 0.3333, 0.3734], ["Ga", 0.8333, 0.6667, 0.3734], ["Ga", 0.8333, 0.1667, 0.3734], ["N", 0.1667, 0.6667, 0.3599], ["N", 0.3333, 1.0, 0.3599], ["N", 0.1667, 0.1667, 0.3599], ["N", 0.3333, 0.5, 0.3599], ["N", 0.5, 0.8333, 0.3599], ["N", 0.5, 0.3333, 0.3599], ["N", 0.6667, 0.6667, 0.3599], ["N", 0.8333, 1.0, 0.3599], ["N", 0.6667, 0.1667, 0.3599], ["N", 0.8333, 0.5, 0.3599], ["N", 0.0, 0.8333, 0.3599], ["N", 1.0, 0.3333, 0.3599], ["H", 0.3333, 1.0, 0.3383], ["H", 0.1667, 0.1667, 0.3383], ["H", 0.3333, 0.5, 0.3383], ["H", 0.5, 0.8333, 0.3383], ["H", 0.6667, 0.6667, 0.3383], ["H", 0.6667, 0.1667, 0.3383], ["H", 0.8333, 0.5, 0.3383], ["H", 0.0, 0.8333, 0.3383], ["H", 1.0, 0.3333, 0.3383], ["Ga", 0.0001, 0.4986, 0.9999], ["Ga", 0.1659, 0.826, 0.0017], ["Ga", 0.9974, 0.9973, 0.999], ["Ga", 0.1696, 0.3349, 0.9963], ["Ga", 0.3321, 0.6633, 0.9987], ["Ga", 0.3327, 0.1677, 0.0016], ["Ga", 0.5011, 0.4954, 0.0001], ["Ga", 0.6663, 0.8329, 0.0007], ["Ga", 0.4999, 0.999, 0.0071], ["Ga", 0.6625, 0.3296, 0.9993], ["Ga", 0.832, 0.6664, 0.9983], ["Ga", 0.8359, 0.1676, 0.9974], ["N", 0.1673, 0.6618, 0.0143], ["N", 0.3317, 0.9979, 0.0143], ["N", 0.1638, 0.1667, 0.0127], ["N", 0.3341, 0.4988, 0.0126], ["N", 0.4962, 0.8298, 0.0136], ["N", 0.5002, 0.3304, 0.0147], ["N", 0.6647, 0.6642, 0.0136], ["N", 0.8341, 0.0019, 0.0132], ["N", 0.6689, 0.1653, 0.0132], ["N", 0.8312, 0.4978, 0.0124], ["N", 0.0011, 0.8326, 0.0133], ["N", 0.0026, 0.3328, 0.0124], ["Ga", 0.1669, 0.6654, 0.0551], ["Ga", 0.3317, 0.9998, 0.056], ["Ga", 0.1654, 0.1673, 0.0542], ["Ga", 0.3329, 0.499, 0.0541], ["Ga", 0.4992, 0.8307, 0.0555], ["Ga", 0.5006, 0.3336, 0.0553], ["Ga", 0.6665, 0.6657, 0.0546], ["Ga", 0.8341, 0.0011, 0.0544], ["Ga", 0.6695, 0.1687, 0.0552], ["Ga", 0.8334, 0.5004, 0.0541], ["Ga", 0.9993, 0.8333, 0.0545], ["Ga", 0.0012, 0.3333, 0.0539], ["N", 0.0, 0.5, 0.0684], ["N", 0.1667, 0.8333, 0.0684], ["N", 0.0, 0.0, 0.0684], ["N", 0.1667, 0.3333, 0.0684], ["N", 0.3333, 0.6667, 0.0684], ["N", 0.3333, 0.1667, 0.0684], ["N", 0.5, 0.5, 0.0684], ["N", 0.6667, 0.8333, 0.0684], ["N", 0.5, 0.0, 0.0684], ["N", 0.6667, 0.3333, 0.0684], ["N", 0.8333, 0.6667, 0.0684], ["N", 0.8333, 0.1667, 0.0684], ["Ga", 0.0, 0.5, 0.1098], ["Ga", 0.1667, 0.8333, 0.1098], ["Ga", 0.0, 0.0, 0.1098], ["Ga", 0.1667, 0.3333, 0.1098], ["Ga", 0.3333, 0.6667, 0.1098], ["Ga", 0.3333, 0.1667, 0.1098], ["Ga", 0.5, 0.5, 0.1098], ["Ga", 0.6667, 0.8333, 0.1098], ["Ga", 0.5, 0.0, 0.1098], ["Ga", 0.6667, 0.3333, 0.1098], ["Ga", 0.8333, 0.6667, 0.1098], ["Ga", 0.8333, 0.1667, 0.1098], ["N", 0.1667, 0.6667, 0.1233], ["N", 0.3333, 1.0, 0.1233], ["N", 0.1667, 0.1667, 0.1233], ["N", 0.3333, 0.5, 0.1233], ["N", 0.5, 0.8333, 0.1233], ["N", 0.5, 0.3333, 0.1233], ["N", 0.6667, 0.6667, 0.1233], ["N", 0.8333, 1.0, 0.1233], ["N", 0.6667, 0.1667, 0.1233], ["N", 0.8333, 0.5, 0.1233], ["N", 0.0, 0.8333, 0.1233], ["N", 1.0, 0.3333, 0.1233], ["Ga", 0.1667, 0.6667, 0.1647], ["Ga", 0.3333, 1.0, 0.1647], ["Ga", 0.1667, 0.1667, 0.1647], ["Ga", 0.3333, 0.5, 0.1647], ["Ga", 0.5, 0.8333, 0.1647], ["Ga", 0.5, 0.3333, 0.1647], ["Ga", 0.6667, 0.6667, 0.1647], ["Ga", 0.8333, 1.0, 0.1647], ["Ga", 0.6667, 0.1667, 0.1647], ["Ga", 0.8333, 0.5, 0.1647], ["Ga", 0.0, 0.8333, 0.1647], ["Ga", 1.0, 0.3333, 0.1647], ["N", 0.0, 0.5, 0.1782], ["N", 0.1667, 0.8333, 0.1782], ["N", 0.0, 0.0, 0.1782], ["N", 0.1667, 0.3333, 0.1782], ["N", 0.3333, 0.6667, 0.1782], ["N", 0.3333, 0.1667, 0.1782], ["N", 0.5, 0.5, 0.1782], ["N", 0.6667, 0.8333, 0.1782], ["N", 0.5, 0.0, 0.1782], ["N", 0.6667, 0.3333, 0.1782], ["N", 0.8333, 0.6667, 0.1782], ["N", 0.8333, 0.1667, 0.1782], ["Ga", 0.0, 0.5, 0.2195], ["Ga", 0.1667, 0.8333, 0.2195], ["Ga", 0.0, 0.0, 0.2195], ["Ga", 0.1667, 0.3333, 0.2195], ["Ga", 0.3333, 0.6667, 0.2195], ["Ga", 0.3333, 0.1667, 0.2195], ["Ga", 0.5, 0.5, 0.2195], ["Ga", 0.6667, 0.8333, 0.2195], ["Ga", 0.5, 0.0, 0.2195], ["Ga", 0.6667, 0.3333, 0.2195], ["Ga", 0.8333, 0.6667, 0.2195], ["Ga", 0.8333, 0.1667, 0.2195], ["N", 0.1667, 0.6667, 0.2331], ["N", 0.3333, 1.0, 0.2331], ["N", 0.1667, 0.1667, 0.2331], ["N", 0.3333, 0.5, 0.2331], ["N", 0.5, 0.8333, 0.2331], ["N", 0.5, 0.3333, 0.2331], ["N", 0.6667, 0.6667, 0.2331], ["N", 0.8333, 1.0, 0.2331], ["N", 0.6667, 0.1667, 0.2331], ["N", 0.8333, 0.5, 0.2331], ["N", 0.0, 0.8333, 0.2331], ["N", 1.0, 0.3333, 0.2331], ["H", 0.3333, 1.0, 0.2546], ["H", 0.1667, 0.1667, 0.2546], ["H", 0.3333, 0.5, 0.2546], ["H", 0.5, 0.8333, 0.2546], ["H", 0.6667, 0.6667, 0.2546], ["H", 0.6667, 0.1667, 0.2546], ["H", 0.8333, 0.5, 0.2546], ["H", 0.0, 0.8333, 0.2546], ["H", 1.0, 0.3333, 0.2546], ["O", 0.7195, 0.1455, 0.6804], ["Hf", 0.2256, 0.7676, 0.7696], ["O", 0.641, 0.3043, 0.9609], ["Tb", 0.2, 0.1194, 0.7747], ["O", 0.4805, 0.4576, 0.9617], ["O", 0.8521, 0.3867, 0.7309], ["O", 0.6811, 0.5302, 0.8121], ["O", 0.0136, 0.2651, 0.6919], ["O", 0.0649, 0.8705, 0.8582], ["O", 0.2946, 0.8739, 0.806], ["Hf", 0.7292, 0.2145, 0.7685], ["O", 0.923, 0.3635, 0.84], ["O", 0.5184, 0.498, 0.8577], ["O", 0.3773, 0.9327, 0.856], ["O", 0.3985, 0.8583, 0.7498], ["O", 0.4884, 0.9436, 0.6914], ["Tb", 0.4869, 0.3257, 0.6576], ["O", 0.6529, 0.34, 0.6296], ["O", 0.4016, 0.4441, 0.6877], ["O", 0.2004, 0.5591, 0.6822], ["O", 0.6977, 0.0759, 0.7365], ["Hf", 0.4513, 0.0816, 0.8216], ["Tb", 0.1732, 0.9792, 0.9399], ["O", 0.4539, 0.7069, 0.8361], ["Hf", 0.3635, 0.5035, 0.9347], ["O", 0.1417, 0.6389, 0.7351], ["Tb", 0.8269, 0.3633, 0.9332], ["Hf", 0.2858, 0.4722, 0.7724], ["Hf", 0.2612, 0.0082, 0.8785], ["Hf", 0.4803, 0.2934, 0.9344], ["O", 0.4955, 0.7149, 0.6783], ["O", 0.3294, 0.3135, 0.7525], ["Hf", 0.0002, 0.6933, 0.8806], ["O", 0.5711, 0.2272, 0.7443], ["Hf", 0.5682, 0.1427, 0.7068], ["O", 0.948, 0.531, 0.6831], ["Hf", 0.9182, 0.9303, 0.8735], ["O", 0.4341, 0.4897, 0.7993], ["O", 0.6267, 0.5142, 0.7342], ["O", 0.6577, 0.4065, 0.9096], ["O", 0.1753, 0.8165, 0.9072], ["O", 0.4735, 0.4935, 0.6313], ["Tb", 0.8109, 0.3365, 0.6544], ["Tb", 0.5954, 0.8776, 0.7658], ["O", 0.8383, 0.9645, 0.9089], ["O", 0.3808, 0.1088, 0.9119], ["O", 0.7597, 0.3857, 0.7872], ["O", 0.0062, 0.5151, 0.9606], ["Hf", 0.1204, 0.6575, 0.6553], ["O", 0.1671, 0.9091, 0.758], ["O", 0.3187, 0.1397, 0.8469], ["O", 0.9147, 0.698, 0.7297], ["O", 0.9949, 0.9941, 0.9593], ["O", 0.8561, 0.6834, 0.6297], ["Hf", 0.7683, 0.4179, 0.8295], ["Hf", 0.1634, 0.6565, 0.9363], ["O", 0.9954, 0.5051, 0.6295], ["Hf", 0.6107, 0.6643, 0.8248], ["O", 0.8825, 0.1909, 0.7859], ["O", 0.0669, 0.0525, 0.7304], ["O", 0.6639, 0.8471, 0.9629], ["Hf", 0.0723, 0.4399, 0.8787], ["Hf", 0.0402, 0.4512, 0.7151], ["O", 0.6783, 0.7964, 0.7937], ["O", 0.4181, 0.6159, 0.7411], ["O", 0.1278, 0.63, 0.8572], ["Hf", 0.3043, 0.7443, 0.8355], ["O", 0.7237, 0.6417, 0.6845], ["Hf", 0.5722, 0.6369, 0.7121], ["O", 0.3214, 0.6498, 0.9591], ["Hf", 0.832, 0.803, 0.6557], ["Hf", 0.6623, 0.5667, 0.8873], ["O", 0.9395, 0.2854, 0.9029], ["Hf", 0.9865, 0.2354, 0.8225], ["Tb", 0.9913, 0.1632, 0.9322], ["O", 0.5406, 0.9952, 0.6308], ["O", 0.1341, 0.3799, 0.7408], ["Tb", 0.3331, 0.3403, 0.8384], ["O", 0.2943, 0.6606, 0.6321], ["O", 0.2378, 0.6122, 0.7927], ["O", 0.1732, 0.35, 0.6341], ["O", 0.8521, 0.1994, 0.959], ["O", 0.1839, 0.8138, 0.963], ["O", 0.3878, 0.1233, 0.687], ["O", 0.6533, 0.3423, 0.6871], ["Hf", 0.7837, 0.5151, 0.7121], ["O", 0.0127, 0.8861, 0.6793], ["O", 0.994, 0.5446, 0.9073], ["Tb", 0.8597, 0.049, 0.7171], ["O", 0.3971, 0.1909, 0.7952], ["O", 0.8309, 0.9865, 0.6735], ["O", 0.1555, 0.3569, 0.8531], ["O", 0.6902, 0.8314, 0.7264], ["O", 0.5836, 0.0604, 0.793], ["O", 0.1967, 0.8244, 0.689], ["Tb", 0.3463, 0.7495, 0.7091], ["Hf", 0.6222, 0.9477, 0.6613], ["O", 0.5876, 0.6463, 0.9171], ["O", 0.9379, 0.065, 0.8431], ["O", 0.184, 0.3446, 0.9564], ["O", 0.3759, 0.3658, 0.9108], ["O", 0.743, 0.7574, 0.8577], ["O", 0.3319, 0.1552, 0.9633], ["O", 0.1088, 0.0436, 0.899], ["O", 0.681, 0.8286, 0.6329], ["O", 0.8285, 0.6904, 0.9606], ["O", 0.8202, 0.5485, 0.8626], ["Hf", 0.0736, 0.8652, 0.7191], ["O", 0.9991, 0.9984, 0.6309], ["Tb", 0.2212, 0.2759, 0.7121], ["Hf", 0.7658, 0.7964, 0.9371], ["Hf", 0.0142, 0.1672, 0.6533], ["O", 0.6083, 0.2447, 0.8398], ["O", 0.8677, 0.7384, 0.9021], ["O", 0.3372, 0.1454, 0.6307], ["Tb", 0.5571, 0.3945, 0.7745], ["Hf", 0.3488, 0.5365, 0.6548], ["O", 0.232, 0.5448, 0.9082], ["Hf", 0.2185, 0.0049, 0.661], ["O", 0.8667, 0.1886, 0.6307], ["O", 0.1639, 0.2775, 0.799], ["O", 0.1773, 0.1602, 0.6723], ["O", 0.1714, 0.8364, 0.6326]]}, "structure_after_r2scan": {"lattice_angstrom": [[9.567, 5.524, 0.0], [-9.567, 5.524, 0.0], [0.0, 0.0, 47.318]], "sites_fractional": [["Ga", 1.0, 0.5014, 0.5909], ["Ga", 0.168, 0.8369, 0.5929], ["Ga", 0.9998, 0.9997, 0.5921], ["Ga", 0.1695, 0.3389, 0.5941], ["Ga", 0.3301, 0.6712, 0.5928], ["Ga", 0.3336, 0.1648, 0.5925], ["Ga", 0.4997, 0.5023, 0.5923], ["Ga", 0.6678, 0.8325, 0.5941], ["Ga", 0.5057, 0.0018, 0.5941], ["Ga", 0.6643, 0.3351, 0.5914], ["Ga", 0.8364, 0.6671, 0.5921], ["Ga", 0.8365, 0.1689, 0.5923], ["N", 0.1658, 0.6704, 0.5788], ["N", 0.3377, 0.9998, 0.5797], ["N", 0.1678, 0.1702, 0.5802], ["N", 0.3329, 0.5046, 0.5798], ["N", 0.5011, 0.8324, 0.5801], ["N", 0.4966, 0.3343, 0.579], ["N", 0.6677, 0.6669, 0.5795], ["N", 0.8325, 0.9999, 0.5794], ["N", 0.6694, 0.1691, 0.5794], ["N", 0.8329, 0.5001, 0.5784], ["N", 0.0033, 0.8363, 0.5787], ["N", 0.0037, 0.3359, 0.579], ["Ga", 0.1669, 0.6677, 0.5378], ["Ga", 0.3343, 0.9997, 0.5384], ["Ga", 0.1669, 0.1676, 0.5385], ["Ga", 0.3328, 0.5005, 0.5383], ["Ga", 0.5005, 0.8333, 0.5386], ["Ga", 0.4993, 0.3335, 0.5379], ["Ga", 0.6668, 0.667, 0.5383], ["Ga", 0.8329, 0.9997, 0.5382], ["Ga", 0.6669, 0.1666, 0.5382], ["Ga", 0.8332, 0.5001, 0.5376], ["Ga", 0.0008, 0.8338, 0.5379], ["Ga", 0.0008, 0.3335, 0.538], ["N", 0.0, 0.5, 0.5245], ["N", 0.1667, 0.8333, 0.5245], ["N", 0.0, 0.0, 0.5245], ["N", 0.1667, 0.3333, 0.5245], ["N", 0.3333, 0.6667, 0.5245], ["N", 0.3333, 0.1667, 0.5245], ["N", 0.5, 0.5, 0.5245], ["N", 0.6667, 0.8333, 0.5245], ["N", 0.5, 0.0, 0.5245], ["N", 0.6667, 0.3333, 0.5245], ["N", 0.8333, 0.6667, 0.5245], ["N", 0.8333, 0.1667, 0.5245], ["Ga", 0.0, 0.5, 0.4832], ["Ga", 0.1667, 0.8333, 0.4832], ["Ga", 0.0, 0.0, 0.4832], ["Ga", 0.1667, 0.3333, 0.4832], ["Ga", 0.3333, 0.6667, 0.4832], ["Ga", 0.3333, 0.1667, 0.4832], ["Ga", 0.5, 0.5, 0.4832], ["Ga", 0.6667, 0.8333, 0.4832], ["Ga", 0.5, 0.0, 0.4832], ["Ga", 0.6667, 0.3333, 0.4832], ["Ga", 0.8333, 0.6667, 0.4832], ["Ga", 0.8333, 0.1667, 0.4832], ["N", 0.1667, 0.6667, 0.4697], ["N", 0.3333, 1.0, 0.4697], ["N", 0.1667, 0.1667, 0.4697], ["N", 0.3333, 0.5, 0.4697], ["N", 0.5, 0.8333, 0.4697], ["N", 0.5, 0.3333, 0.4697], ["N", 0.6667, 0.6667, 0.4697], ["N", 0.8333, 1.0, 0.4697], ["N", 0.6667, 0.1667, 0.4697], ["N", 0.8333, 0.5, 0.4697], ["N", 0.0, 0.8333, 0.4697], ["N", 1.0, 0.3333, 0.4697], ["Ga", 0.1667, 0.6667, 0.4283], ["Ga", 0.3333, 1.0, 0.4283], ["Ga", 0.1667, 0.1667, 0.4283], ["Ga", 0.3333, 0.5, 0.4283], ["Ga", 0.5, 0.8333, 0.4283], ["Ga", 0.5, 0.3333, 0.4283], ["Ga", 0.6667, 0.6667, 0.4283], ["Ga", 0.8333, 1.0, 0.4283], ["Ga", 0.6667, 0.1667, 0.4283], ["Ga", 0.8333, 0.5, 0.4283], ["Ga", 0.0, 0.8333, 0.4283], ["Ga", 1.0, 0.3333, 0.4283], ["N", 0.0, 0.5, 0.4148], ["N", 0.1667, 0.8333, 0.4148], ["N", 0.0, 0.0, 0.4148], ["N", 0.1667, 0.3333, 0.4148], ["N", 0.3333, 0.6667, 0.4148], ["N", 0.3333, 0.1667, 0.4148], ["N", 0.5, 0.5, 0.4148], ["N", 0.6667, 0.8333, 0.4148], ["N", 0.5, 0.0, 0.4148], ["N", 0.6667, 0.3333, 0.4148], ["N", 0.8333, 0.6667, 0.4148], ["N", 0.8333, 0.1667, 0.4148], ["Ga", 0.0, 0.5, 0.3734], ["Ga", 0.1667, 0.8333, 0.3734], ["Ga", 0.0, 0.0, 0.3734], ["Ga", 0.1667, 0.3333, 0.3734], ["Ga", 0.3333, 0.6667, 0.3734], ["Ga", 0.3333, 0.1667, 0.3734], ["Ga", 0.5, 0.5, 0.3734], ["Ga", 0.6667, 0.8333, 0.3734], ["Ga", 0.5, 0.0, 0.3734], ["Ga", 0.6667, 0.3333, 0.3734], ["Ga", 0.8333, 0.6667, 0.3734], ["Ga", 0.8333, 0.1667, 0.3734], ["N", 0.1667, 0.6667, 0.3599], ["N", 0.3333, 1.0, 0.3599], ["N", 0.1667, 0.1667, 0.3599], ["N", 0.3333, 0.5, 0.3599], ["N", 0.5, 0.8333, 0.3599], ["N", 0.5, 0.3333, 0.3599], ["N", 0.6667, 0.6667, 0.3599], ["N", 0.8333, 1.0, 0.3599], ["N", 0.6667, 0.1667, 0.3599], ["N", 0.8333, 0.5, 0.3599], ["N", 0.0, 0.8333, 0.3599], ["N", 1.0, 0.3333, 0.3599], ["H", 0.3333, 1.0, 0.3383], ["H", 0.1667, 0.1667, 0.3383], ["H", 0.3333, 0.5, 0.3383], ["H", 0.5, 0.8333, 0.3383], ["H", 0.6667, 0.6667, 0.3383], ["H", 0.6667, 0.1667, 0.3383], ["H", 0.8333, 0.5, 0.3383], ["H", 0.0, 0.8333, 0.3383], ["H", 1.0, 0.3333, 0.3383], ["Ga", 0.9992, 0.4982, 0.0001], ["Ga", 0.1656, 0.8258, 0.002], ["Ga", 0.9966, 0.9974, 0.9994], ["Ga", 0.1695, 0.3355, 0.9967], ["Ga", 0.3312, 0.6631, 0.9991], ["Ga", 0.3319, 0.1679, 0.0019], ["Ga", 0.5006, 0.4958, 0.0003], ["Ga", 0.6655, 0.8329, 0.0009], ["Ga", 0.4997, 0.9994, 0.0068], ["Ga", 0.6615, 0.3293, 0.9995], ["Ga", 0.8314, 0.6668, 0.9986], ["Ga", 0.8356, 0.1676, 0.9976], ["N", 0.1665, 0.6613, 0.0145], ["N", 0.3316, 0.998, 0.0144], ["N", 0.1632, 0.1669, 0.013], ["N", 0.3339, 0.499, 0.013], ["N", 0.4955, 0.8301, 0.0138], ["N", 0.4997, 0.3308, 0.0149], ["N", 0.6644, 0.6647, 0.0139], ["N", 0.8332, 0.0017, 0.0134], ["N", 0.6688, 0.1656, 0.0134], ["N", 0.8305, 0.4979, 0.0125], ["N", 0.0009, 0.8326, 0.0134], ["N", 0.0023, 0.3329, 0.0126], ["Ga", 0.1666, 0.6652, 0.0552], ["Ga", 0.3318, 0.9999, 0.0559], ["Ga", 0.1652, 0.1674, 0.0542], ["Ga", 0.3328, 0.499, 0.0541], ["Ga", 0.4991, 0.8309, 0.0555], ["Ga", 0.5005, 0.3337, 0.0553], ["Ga", 0.6665, 0.6658, 0.0546], ["Ga", 0.834, 0.0012, 0.0544], ["Ga", 0.6694, 0.1686, 0.0552], ["Ga", 0.8332, 0.5004, 0.0541], ["Ga", 0.9993, 0.8333, 0.0546], ["Ga", 0.0012, 0.3333, 0.0539], ["N", 0.0, 0.5, 0.0684], ["N", 0.1667, 0.8333, 0.0684], ["N", 0.0, 0.0, 0.0684], ["N", 0.1667, 0.3333, 0.0684], ["N", 0.3333, 0.6667, 0.0684], ["N", 0.3333, 0.1667, 0.0684], ["N", 0.5, 0.5, 0.0684], ["N", 0.6667, 0.8333, 0.0684], ["N", 0.5, 0.0, 0.0684], ["N", 0.6667, 0.3333, 0.0684], ["N", 0.8333, 0.6667, 0.0684], ["N", 0.8333, 0.1667, 0.0684], ["Ga", 0.0, 0.5, 0.1098], ["Ga", 0.1667, 0.8333, 0.1098], ["Ga", 0.0, 0.0, 0.1098], ["Ga", 0.1667, 0.3333, 0.1098], ["Ga", 0.3333, 0.6667, 0.1098], ["Ga", 0.3333, 0.1667, 0.1098], ["Ga", 0.5, 0.5, 0.1098], ["Ga", 0.6667, 0.8333, 0.1098], ["Ga", 0.5, 0.0, 0.1098], ["Ga", 0.6667, 0.3333, 0.1098], ["Ga", 0.8333, 0.6667, 0.1098], ["Ga", 0.8333, 0.1667, 0.1098], ["N", 0.1667, 0.6667, 0.1233], ["N", 0.3333, 1.0, 0.1233], ["N", 0.1667, 0.1667, 0.1233], ["N", 0.3333, 0.5, 0.1233], ["N", 0.5, 0.8333, 0.1233], ["N", 0.5, 0.3333, 0.1233], ["N", 0.6667, 0.6667, 0.1233], ["N", 0.8333, 1.0, 0.1233], ["N", 0.6667, 0.1667, 0.1233], ["N", 0.8333, 0.5, 0.1233], ["N", 0.0, 0.8333, 0.1233], ["N", 1.0, 0.3333, 0.1233], ["Ga", 0.1667, 0.6667, 0.1647], ["Ga", 0.3333, 1.0, 0.1647], ["Ga", 0.1667, 0.1667, 0.1647], ["Ga", 0.3333, 0.5, 0.1647], ["Ga", 0.5, 0.8333, 0.1647], ["Ga", 0.5, 0.3333, 0.1647], ["Ga", 0.6667, 0.6667, 0.1647], ["Ga", 0.8333, 1.0, 0.1647], ["Ga", 0.6667, 0.1667, 0.1647], ["Ga", 0.8333, 0.5, 0.1647], ["Ga", 0.0, 0.8333, 0.1647], ["Ga", 1.0, 0.3333, 0.1647], ["N", 0.0, 0.5, 0.1782], ["N", 0.1667, 0.8333, 0.1782], ["N", 0.0, 0.0, 0.1782], ["N", 0.1667, 0.3333, 0.1782], ["N", 0.3333, 0.6667, 0.1782], ["N", 0.3333, 0.1667, 0.1782], ["N", 0.5, 0.5, 0.1782], ["N", 0.6667, 0.8333, 0.1782], ["N", 0.5, 0.0, 0.1782], ["N", 0.6667, 0.3333, 0.1782], ["N", 0.8333, 0.6667, 0.1782], ["N", 0.8333, 0.1667, 0.1782], ["Ga", 0.0, 0.5, 0.2195], ["Ga", 0.1667, 0.8333, 0.2195], ["Ga", 0.0, 0.0, 0.2195], ["Ga", 0.1667, 0.3333, 0.2195], ["Ga", 0.3333, 0.6667, 0.2195], ["Ga", 0.3333, 0.1667, 0.2195], ["Ga", 0.5, 0.5, 0.2195], ["Ga", 0.6667, 0.8333, 0.2195], ["Ga", 0.5, 0.0, 0.2195], ["Ga", 0.6667, 0.3333, 0.2195], ["Ga", 0.8333, 0.6667, 0.2195], ["Ga", 0.8333, 0.1667, 0.2195], ["N", 0.1667, 0.6667, 0.2331], ["N", 0.3333, 1.0, 0.2331], ["N", 0.1667, 0.1667, 0.2331], ["N", 0.3333, 0.5, 0.2331], ["N", 0.5, 0.8333, 0.2331], ["N", 0.5, 0.3333, 0.2331], ["N", 0.6667, 0.6667, 0.2331], ["N", 0.8333, 1.0, 0.2331], ["N", 0.6667, 0.1667, 0.2331], ["N", 0.8333, 0.5, 0.2331], ["N", 0.0, 0.8333, 0.2331], ["N", 1.0, 0.3333, 0.2331], ["H", 0.3333, 1.0, 0.2546], ["H", 0.1667, 0.1667, 0.2546], ["H", 0.3333, 0.5, 0.2546], ["H", 0.5, 0.8333, 0.2546], ["H", 0.6667, 0.6667, 0.2546], ["H", 0.6667, 0.1667, 0.2546], ["H", 0.8333, 0.5, 0.2546], ["H", 0.0, 0.8333, 0.2546], ["H", 1.0, 0.3333, 0.2546], ["O", 0.7243, 0.1476, 0.6812], ["Hf", 0.225, 0.7649, 0.7704], ["O", 0.637, 0.3008, 0.9614], ["Tb", 0.1982, 0.1177, 0.7753], ["O", 0.4806, 0.459, 0.9622], ["O", 0.8546, 0.3894, 0.7317], ["O", 0.6762, 0.5247, 0.8144], ["O", 0.0162, 0.2667, 0.692], ["O", 0.064, 0.8698, 0.859], ["O", 0.2984, 0.8755, 0.8064], ["Hf", 0.735, 0.2223, 0.7692], ["O", 0.9245, 0.3644, 0.8412], ["O", 0.5148, 0.502, 0.8593], ["O", 0.3781, 0.9328, 0.8566], ["O", 0.4006, 0.8508, 0.7519], ["O", 0.4949, 0.9471, 0.6929], ["Tb", 0.4879, 0.3264, 0.6583], ["O", 0.6538, 0.34, 0.6299], ["O", 0.4048, 0.4459, 0.6879], ["O", 0.2031, 0.5588, 0.6826], ["O", 0.7007, 0.0816, 0.7374], ["Hf", 0.4522, 0.0824, 0.8225], ["Tb", 0.1705, 0.9773, 0.9403], ["O", 0.4586, 0.714, 0.8358], ["Hf", 0.3661, 0.5071, 0.9349], ["O", 0.1431, 0.6385, 0.7355], ["Tb", 0.8243, 0.361, 0.9331], ["Hf", 0.2854, 0.4711, 0.7732], ["Hf", 0.2613, 0.0061, 0.8791], ["Hf", 0.4772, 0.2922, 0.9347], ["O", 0.4997, 0.7175, 0.6789], ["O", 0.3304, 0.3129, 0.7537], ["Hf", 0.9995, 0.6927, 0.8812], ["O", 0.5737, 0.2307, 0.7453], ["Hf", 0.5735, 0.1468, 0.7077], ["O", 0.9518, 0.5347, 0.6837], ["Hf", 0.9189, 0.9315, 0.8742], ["O", 0.4355, 0.4932, 0.7999], ["O", 0.631, 0.5175, 0.7349], ["O", 0.6545, 0.4078, 0.9105], ["O", 0.1746, 0.8155, 0.9078], ["O", 0.4748, 0.4953, 0.6314], ["Tb", 0.8142, 0.3395, 0.6549], ["Tb", 0.6044, 0.8886, 0.7686], ["O", 0.8375, 0.9654, 0.9093], ["O", 0.3779, 0.1071, 0.9126], ["O", 0.7675, 0.3931, 0.7883], ["O", 0.0043, 0.5129, 0.961], ["Hf", 0.1245, 0.6596, 0.6559], ["O", 0.1737, 0.9106, 0.7578], ["O", 0.3216, 0.1399, 0.8481], ["O", 0.9185, 0.7008, 0.7307], ["O", 0.99, 0.9916, 0.9599], ["O", 0.8548, 0.6838, 0.63], ["Hf", 0.7682, 0.416, 0.8308], ["Hf", 0.1618, 0.6549, 0.9367], ["O", 0.9988, 0.509, 0.6298], ["Hf", 0.612, 0.6651, 0.8256], ["O", 0.8822, 0.189, 0.7867], ["O", 0.0687, 0.0526, 0.7312], ["O", 0.66, 0.8447, 0.9633], ["Hf", 0.073, 0.4408, 0.8789], ["Hf", 0.0423, 0.4519, 0.7155], ["O", 0.6873, 0.7957, 0.7944], ["O", 0.4154, 0.6074, 0.7409], ["O", 0.1292, 0.632, 0.8579], ["Hf", 0.3052, 0.7453, 0.8359], ["O", 0.7278, 0.6452, 0.6854], ["Hf", 0.5753, 0.6398, 0.7132], ["O", 0.3197, 0.6488, 0.9598], ["Hf", 0.8342, 0.8046, 0.6563], ["Hf", 0.6628, 0.569, 0.8879], ["O", 0.9403, 0.2866, 0.9031], ["Hf", 0.9882, 0.2369, 0.8233], ["Tb", 0.9955, 0.1663, 0.9322], ["O", 0.5383, 0.9954, 0.6317], ["O", 0.1315, 0.3774, 0.7416], ["Tb", 0.3352, 0.3397, 0.8385], ["O", 0.2984, 0.6627, 0.6325], ["O", 0.2364, 0.6098, 0.7937], ["O", 0.1744, 0.3502, 0.6345], ["O", 0.852, 0.198, 0.9593], ["O", 0.1827, 0.8117, 0.9636], ["O", 0.3907, 0.1246, 0.6878], ["O", 0.6568, 0.3449, 0.6877], ["Hf", 0.7869, 0.5191, 0.7126], ["O", 0.0149, 0.8853, 0.6796], ["O", 0.9932, 0.5442, 0.9079], ["Tb", 0.8614, 0.0517, 0.718], ["O", 0.397, 0.1932, 0.7967], ["O", 0.8325, 0.9863, 0.6742], ["O", 0.1567, 0.3571, 0.8537], ["O", 0.6896, 0.8334, 0.728], ["O", 0.5877, 0.0667, 0.7937], ["O", 0.2011, 0.8253, 0.6895], ["Tb", 0.3509, 0.7501, 0.7102], ["Hf", 0.6251, 0.9505, 0.6619], ["O", 0.5866, 0.6473, 0.9179], ["O", 0.9389, 0.0677, 0.8442], ["O", 0.1839, 0.3456, 0.9573], ["O", 0.3691, 0.3623, 0.9119], ["O", 0.7445, 0.7579, 0.8584], ["O", 0.3289, 0.1549, 0.9638], ["O", 0.1076, 0.0432, 0.8995], ["O", 0.6831, 0.8312, 0.6332], ["O", 0.8261, 0.6897, 0.9611], ["O", 0.819, 0.5467, 0.8638], ["Hf", 0.077, 0.8669, 0.7196], ["O", 0.9999, 0.999, 0.6314], ["Tb", 0.2242, 0.2783, 0.7128], ["Hf", 0.7662, 0.7988, 0.9376], ["Hf", 0.0165, 0.1682, 0.6539], ["O", 0.6105, 0.2419, 0.8413], ["O", 0.8684, 0.7397, 0.9031], ["O", 0.3374, 0.1457, 0.6312], ["Tb", 0.5583, 0.3963, 0.7755], ["Hf", 0.3527, 0.5391, 0.6555], ["O", 0.2318, 0.5452, 0.9087], ["Hf", 0.2213, 0.005, 0.6616], ["O", 0.8668, 0.1872, 0.6311], ["O", 0.165, 0.2799, 0.7998], ["O", 0.1782, 0.159, 0.6728], ["O", 0.1721, 0.8369, 0.6329]]}, "definitions": "The barrier for holes is the channel's valence edge less the insulator's, and that for electrons is the insulator's conduction edge less the channel's. By our own rule, the glass's valence edge passes over one filled level for every 20 anions, which in oxides usually puts it 0.2 to 0.7 eV under the highest, and with nitrogen can put it further. Its conduction edge passes over up to as many empty levels that are spread over fewer than ten atoms.", "run_times": ["r²SCAN and HSE06 on the channel's crystal in our DFT code (4 atoms): 11 s on 16 vCPUs (Intel Xeon).", "melt, quench and vibrations of the glass with PET-MAD, 6 runs (97 atoms): 1,595 to 2,672 s each on 4 vCPUs (AMD EPYC).", "r²SCAN relaxation of the glass in our DFT code, 6 runs (97 atoms): 107 to 1,004 s each on 16 vCPUs (AMD EPYC, Intel Xeon).", "levels of the glass in our DFT code, once with HSE06 and twice with dielectric-dependent PBE0, 6 runs (97 atoms): 552 to 1,578 s each on 16 vCPUs (AMD EPYC, Intel Xeon).", "melt and quench of the insulator on the channel with PET-MAD, 10 runs (291 atoms): 1,401 to 2,386 s each on 16 vCPUs (AMD EPYC).", "r²SCAN relaxation of the stack in our DFT code, 10 runs (381 atoms): 451 to 1,040 s each on 16 vCPUs (AMD EPYC, Intel Xeon)."]}